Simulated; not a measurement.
{"material": "amorphous C₄₅N₂₆Si₂₁H₈ at 2.887 g/cm³", "family": "covalent amorphous films", "design": {"base": "C", "second": "H", "second_percent": 8, "third": "Si", "third_percent": 21, "fourth": "N", "fourth_percent": 26, "packing": 94}, "nominal_atomic_percent": {"C": 45.0, "H": 8.0, "N": 26.0, "Si": 21.0}, "method": "One cell of this glass, which learned potentials quenched from the melt and DFT then relaxed. One cell's values scatter about the glass's. Springs hindered gas molecules from forming while it was hot, and where there is Si they also hinder any O from bonding to C or H. The density is an input. So fast a quench leaves far more dangling bonds than a real film has, and the composition may really crystallise or unmix. VASP then calculated the cells in r²SCAN+rVV10 at one k-point, without spin. A cell counts as relaxed if no force is over 0.15 eV/Å. A learned potential proposes how the ions follow a strain or a field, and directions in which it slides are pinned. That can leave one cell's modulus a fifth too high. The moduli are Voigt's averages, an upper bound. Neighbours are counted within 0.4 Å of the sum of their covalent radii but not across four-membered rings, and their means are over the atoms other than hydrogen. The mean bond length averages each kind of bond's median, and leaves out bonds to hydrogen. The formation energy is from the elements' crystals and molecules, whose runs had their own cutoff and k-meshes, with no correction. The electrons' responses are plain r²SCAN's. The spectrum is of independent electrons on a finer mesh, with the empty bands raised by HSE06's shift. The index is at 633 nm, from ε∞ in a finite field, with that spectrum's dispersion. A defect's absorption can pull a cell's index below √ε∞.", "check_against_measurements": {"summary": "Against measurements on deposited films, at their measured densities, this method's mean error, and its root-mean-square error in a change, were: Young's modulus 15% high and 31% (9 cases, and 4 with no value); index 31% high and 76% (10 cases, and 7 with no value); dielectric constant κ 4% low and 23% (13 cases, and 1 with no value). Over amorphous materials of all sorts, they were 1% high and 2% for 50 bond lengths, and 1% high and 13% for 53 coordination numbers. The index did no better than predicting no change. No formation energy or thermal conductivity was compared.", "properties": {"Young's modulus": {"bar": "missed, with an error in a change of 31%, against a bar of 22% and 143% for predicting no change", "least_change_taken_as_resolved": "37%"}, "dielectric constant κ": {"bar": "missed, with an error in a change of 23%, against a bar of 15% and 40% for predicting no change", "least_change_taken_as_resolved": "27%"}, "mean bond length": {"bar": "missed, with an error in a change of 2.7% among films, against a bar of 2% and 22% for predicting no change", "least_change_taken_as_resolved": "4%"}, "mean coordination number": {"bar": "missed, with an error in a change of 13% (15% among films), against a bar of 10% and 69% for predicting no change", "least_change_taken_as_resolved": "17%"}}, "failed": {"refractive index": "an error in a change of 76%, against a bar of 3.5% and 18% for predicting no change"}}, "caution": "Some of these results are doubtful; see the notes after them.", "atoms_in_the_cell": {"C": 48, "H": 8, "N": 28, "Si": 22}, "density_g_per_cm3": 2.887, "youngs_modulus_gpa": 278.713, "mean_coordination": 3.408, "mean_bond_length_angstrom": 1.623, "formation_energy_ev_per_atom": -0.122, "pressure_gpa": 7.468, "bulk_modulus_gpa": 206.379, "shear_modulus_gpa": 109.306, "hse06_gap_between_levels_at_gamma_ev": 0.608, "failures": ["It gave no response to a field. Its gap in r²SCAN is under 0.25 eV, which is too narrow for a finite field."], "structure_from_the_learned_potential": {"cubic_cell_side_angstrom": 9.716, "positions_angstrom": {"C": [[9.386, 8.226, 7.886], [1.904, 7.703, 7.201], [4.963, 0.834, 6.397], [3.288, 4.928, 6.763], [3.074, 0.361, 1.413], [4.783, 2.049, 7.337], [0.211, 2.387, 4.664], [4.23, 8.234, 6.94], [3.962, 1.693, 8.543], [2.108, 0.927, 5.29], [2.589, 0.077, 6.322], [2.532, 3.883, 7.311], [1.377, 3.017, 9.022], [9.552, 9.477, 0.312], [3.539, 5.993, 7.615], [3.356, 9.61, 0.204], [1.603, 9.025, 6.917], [2.326, 3.962, 8.704], [9.452, 0.95, 9.408], [0.788, 2.756, 3.316], [0.804, 7.111, 9.247], [2.92, 4.83, 9.619], [9.659, 4.784, 4.742], [3.944, 9.507, 6.5], [0.149, 8.291, 9.284], [2.17, 2.062, 3.316], [2.555, 2.877, 4.506], [0.692, 6.982, 7.698], [9.704, 1.074, 7.881], [0.881, 2.362, 7.834], [2.08, 0.692, 3.955], [0.332, 9.424, 7.315], [2.373, 4.81, 1.183], [0.671, 5.704, 5.501], [3.663, 4.222, 3.025], [1.624, 2.34, 5.489], [0.275, 5.844, 6.846], [3.885, 5.822, 9.047], [1.23, 3.997, 1.404], [9.569, 5.105, 3.32], [0.62, 3.955, 2.703], [1.719, 2.878, 6.794], [3.232, 7.321, 7.174], [0.77, 3.034, 0.515], [2.956, 5.246, 2.49], [9.19, 2.276, 0.435], [3.387, 3.902, 4.449], [3.937, 4.784, 5.461]], "H": [[5.247, 7.928, 7.057], [1.416, 6.602, 0.255], [8.505, 4.16, 9.564], [8.562, 5.062, 2.908], [3.997, 2.503, 9.279], [3.812, 6.773, 9.583], [2.925, 1.538, 8.282], [2.834, 8.756, 9.489]], "N": [[1.422, 6.638, 4.706], [7.065, 5.303, 4.781], [4.457, 3.308, 2.3], [7.194, 7.312, 6.517], [6.004, 5.799, 2.282], [6.884, 9.343, 8.399], [4.334, 6.007, 4.8], [6.184, 2.19, 7.821], [8.4, 3.219, 9.18], [8.561, 0.614, 2.798], [9.016, 8.354, 4.571], [8.507, 1.602, 7.177], [7.296, 0.322, 5.299], [6.178, 2.836, 5.143], [6.116, 4.844, 7.319], [6.906, 6.7, 9.302], [6.024, 4.109, 0.213], [8.322, 7.437, 2.082], [0.926, 8.179, 2.453], [9.048, 3.512, 5.161], [5.824, 8.545, 1.337], [6.655, 1.485, 0.759], [4.405, 0.441, 9.155], [7.295, 3.263, 2.683], [8.836, 5.087, 7.243], [6.13, 7.895, 4.028], [3.555, 8.013, 3.188], [5.016, 0.757, 3.351]], "Si": [[8.956, 0.478, 4.486], [3.808, 1.712, 2.426], [7.402, 3.677, 4.349], [5.109, 8.768, 2.932], [7.571, 7.844, 8.109], [2.303, 9.073, 2.737], [5.835, 6.211, 3.975], [5.752, 1.197, 4.84], [7.953, 1.882, 1.846], [8.968, 3.292, 7.338], [9.15, 8.907, 1.96], [5.951, 0.037, 0.091], [6.7, 2.723, 9.307], [5.248, 3.629, 6.412], [6.853, 7.103, 1.349], [7.395, 8.28, 5.088], [5.941, 4.116, 1.893], [6.933, 0.805, 7.11], [0.096, 7.076, 3.478], [7.355, 5.634, 6.45], [5.764, 5.438, 8.898], [2.952, 6.541, 3.857]]}}, "structure_relaxed_by_dft": {"cubic_cell_side_angstrom": 9.716, "positions_angstrom": {"C": [[9.409, 8.229, 7.874], [1.921, 7.697, 7.173], [5.003, 0.836, 6.419], [3.28, 4.932, 6.749], [3.072, 0.343, 1.399], [4.814, 2.08, 7.332], [0.214, 2.391, 4.689], [4.253, 8.252, 6.972], [3.967, 1.71, 8.523], [2.119, 0.934, 5.29], [2.624, 0.093, 6.314], [2.573, 3.844, 7.316], [1.373, 3.036, 9.025], [9.546, 9.484, 0.319], [3.525, 5.985, 7.59], [3.321, 9.653, 0.159], [1.624, 9.03, 6.885], [2.339, 3.955, 8.71], [9.469, 0.96, 9.415], [0.767, 2.735, 3.316], [0.788, 7.119, 9.255], [2.911, 4.845, 9.622], [9.665, 4.785, 4.753], [3.971, 9.52, 6.518], [0.154, 8.301, 9.297], [2.145, 2.036, 3.299], [2.545, 2.869, 4.487], [0.705, 6.987, 7.693], [0.006, 1.085, 7.901], [0.866, 2.393, 7.831], [2.095, 0.667, 3.96], [0.347, 9.439, 7.304], [2.364, 4.822, 1.181], [0.686, 5.696, 5.52], [3.656, 4.204, 3.013], [1.625, 2.338, 5.484], [0.292, 5.842, 6.861], [3.858, 5.851, 9.044], [1.241, 3.981, 1.417], [9.585, 5.096, 3.319], [0.62, 3.941, 2.704], [1.755, 2.872, 6.797], [3.261, 7.322, 7.154], [0.772, 3.038, 0.523], [2.952, 5.241, 2.488], [9.204, 2.277, 0.448], [3.381, 3.887, 4.422], [3.919, 4.784, 5.436]], "H": [[5.271, 7.946, 7.116], [1.33, 6.53, 0.263], [8.489, 4.169, 9.635], [8.574, 5.082, 2.906], [3.967, 2.516, 9.264], [3.75, 6.812, 9.564], [2.936, 1.529, 8.24], [2.712, 8.913, 9.351]], "N": [[1.436, 6.668, 4.723], [7.068, 5.306, 4.777], [4.435, 3.285, 2.274], [7.2, 7.313, 6.529], [6.011, 5.794, 2.279], [6.891, 9.311, 8.432], [4.333, 6.008, 4.789], [6.197, 2.191, 7.835], [8.391, 3.234, 9.23], [8.555, 0.606, 2.816], [9.004, 8.337, 4.558], [8.495, 1.59, 7.234], [7.306, 0.315, 5.311], [6.178, 2.847, 5.115], [6.111, 4.844, 7.306], [6.918, 6.677, 9.312], [5.982, 4.104, 0.2], [8.318, 7.428, 2.089], [0.918, 8.183, 2.451], [9.042, 3.508, 5.159], [5.832, 8.534, 1.343], [6.679, 1.478, 0.773], [4.416, 0.472, 9.175], [7.288, 3.272, 2.662], [8.824, 5.086, 7.254], [6.133, 7.888, 4.039], [3.57, 7.991, 3.153], [5.034, 0.735, 3.352]], "Si": [[8.973, 0.453, 4.498], [3.816, 1.679, 2.431], [7.42, 3.683, 4.335], [5.124, 8.751, 2.936], [7.587, 7.817, 8.13], [2.308, 9.059, 2.729], [5.838, 6.205, 3.973], [5.763, 1.201, 4.836], [7.979, 1.887, 1.859], [8.945, 3.288, 7.401], [9.133, 8.905, 1.966], [5.959, 0.04, 0.112], [6.694, 2.724, 9.321], [5.224, 3.666, 6.363], [6.856, 7.084, 1.348], [7.395, 8.272, 5.105], [5.92, 4.112, 1.88], [6.916, 0.784, 7.138], [0.105, 7.072, 3.498], [7.362, 5.631, 6.452], [5.749, 5.441, 8.89], [2.952, 6.545, 3.857]]}}, "notes_on_the_results": {"known_limit": "A later test found that the cells of amorphous C₄₅N₂₆Si₂₁H₈ at 2.887 g/cm³ (a packing of 94) have partly unmixed. On average, C is 71% of the atoms in a cell's richer half and 15% in the other, where a random mix would give about 53% and 37%. The means over the cells may therefore depend on their size, and needn't be a uniform film's. "}, "run_times": ["melt and quenches on learned NEPs in LAMMPS, and an anneal on PET-MAD-S 1.6, 6 runs (105 to 107 atoms): 4,920 to 5,346 s each on 4 vCPUs (AMD EPYC).", "r²SCAN+rVV10 relaxation in VASP, 5 runs (105 to 107 atoms): 411 to 790 s each on 16 vCPUs (AMD EPYC).", "r²SCAN response to a field in VASP, with no result, 2 runs: 41 to 53 s each on 16 vCPUs (AMD EPYC).", "r²SCAN+rVV10 elastic constants in VASP, 5 runs (105 to 107 atoms): 424 to 834 s each on 16 vCPUs (AMD EPYC, Intel Xeon).", "HSE06 levels in VASP, 3 runs (106 to 107 atoms): 57 to 464 s each on 16 vCPUs (AMD EPYC, Intel Xeon).", "r²SCAN optical spectrum in VASP, 3 runs (106 to 107 atoms): 314 to 411 s each on 16 vCPUs (AMD EPYC).", "r²SCAN response to a field in VASP (107 atoms): 775 s on 16 vCPUs (Intel Xeon).", "r²SCAN+rVV10 force constants in VASP (107 atoms): 541 s on 16 vCPUs (AMD EPYC)."]}